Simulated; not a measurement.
{"formula": "BaSr2Pt", "space_group": "Cmcm", "property": "one free layer's structure and bands, and the energy to peel it off the crystal", "method": {"name": "r²SCAN+rVV10", "program": "dft", "known_error": "In our tests its exfoliation energies lay within the wide scatter of measurements for three crystals and 35% under the one measurement for a fourth, and of gapless layers only graphene has been compared, whose work function it put 0.3 eV too low."}, "notes": ["The layer's values leave out spin–orbit coupling.", "The layer was relaxed with about 14 Å of vacuum between its images, keeping its symmetry, and wasn't tested for distortions or unstable vibrations. Its cell is converged to about 0.3% by its stress, with any steps made between relaxations in fixed cells.", "The space group and the ground state are the bulk crystal's, as are the sizes of the errors in the later notes, though their warnings about the method hold for the layer too."], "caution": "Some of these results are doubtful; see the notes after them.", "structure": {"free_layer": {"layer_group_in_its_standard_setting": "pmmn", "cell": {"a": 4.27, "b": 10.342, "gamma": 90.0}, "columns": ["element", "x", "y", "height_Å"], "atoms": [["Ba", 0.75, 0.25, -2.415], ["Ba", 0.25, 0.75, 2.415], ["Sr", 0.25, 0.5759, -1.323], ["Sr", 0.25, 0.9241, -1.323], ["Sr", 0.75, 0.0759, 1.323], ["Sr", 0.75, 0.4241, 1.323], ["Pt", 0.25, 0.25, -0.205], ["Pt", 0.75, 0.75, 0.205]], "relaxed_in": "r²SCAN+rVV10"}, "bulk_crystal": {"cell": {"a": 4.315, "b": 14.434, "c": 10.138}, "sites": [["Ba", "4c", 0, 0.0844, 0.25], ["Sr", "8f", 0, 0.3452, 0.0721], ["Pt", "4c", 0, 0.7404, 0.25]], "relaxed_in": "r²SCAN+rVV10", "starting_structure": "a calculated one from the Alexandria database"}}, "values": {"exfoliation_energy_meV_per_Å2": 47.9, "exfoliation_energy_meV_per_atom": 262, "layer_band_gap_eV": 0.0, "layer_states_at_fermi_level_per_eV_per_atom": 1.02, "layer_work_function_eV": 2.63, "layer_magnetic_order": "none", "layer_thickness_between_outermost_nuclei_Å": 4.83, "layer_strain_when_freed_percent": {"least": -1.0, "greatest": 2.0}, "layer_spacing_in_the_crystal_Å": 7.22, "shortest_contact_between_layers_Å": 4.45}, "ground_state": {"method": "r²SCAN+rVV10", "program": "dft", "energy_above_hull_meV_per_atom": 35, "magnetic_order": "none"}, "notes_on_the_results": {"notes": ["Those differ slightly, which adds to the error of any difference between the runs, and can by itself fail a check.", "The shortest contact between the crystal's layers is Ba–Sr, which may be partly a chemical bond, unlike those in the van der Waals crystals of our tests.", "The remaining notes are on the crystal's structure and ground state.", "Another structure of this formula, one from Alexandria in space group Cc, lies 14 meV per atom below the crystal."]}, "run_times": {"this_property": ["r²SCAN+rVV10 single point, 6 runs (8 atoms, 702 k-points): 16 to 29 s each on 16 vCPUs, summing to 2.0 min.", "r²SCAN+rVV10 single point, 2 runs (8 atoms, 78 k-points, cell with vacuum): 46 s to 1.8 min each on 4 vCPUs.", "r²SCAN+rVV10 single point, 2 runs (8 atoms, 78 k-points, spin-polarised, cell with vacuum): 1.9 to 2.2 min each on 16 vCPUs.", "r²SCAN+rVV10 relaxation in a fixed cell, 5 runs (8 atoms, 78 k-points, cell with vacuum): from 46 s (2 steps) to 3.7 min (spin-polarised, 4 steps) on 16 vCPUs (AMD EPYC), summing to 12 min.", "r²SCAN+rVV10 single point with band energies (8 atoms, 78 k-points, bands at 90 k-points, cell with vacuum): 29 s on 16 vCPUs (AMD EPYC).", "Together these used 5.0 vCPU-hours."]}}